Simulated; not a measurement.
{"formula": "Ca3LaS4", "space_group": "Cmmm", "property": "optical response and colour of a metal", "method": {"name": "r²SCAN", "program": "dft", "known_error": "In our tests on 21 metals, its reflectance near 633 nm missed the measured one by 4 percentage points in the median, but by 19 to 28 in copper, TiN and AuAl₂, and in an earlier test by 38 in VN."}, "notes": ["The spectrum is that of independent particles, without local fields or spin–orbit coupling. The free electrons' damping isn't calculated, but taken as 0.1 eV. The transitions between bands are smeared by 0.1 eV, and their lifetimes, which would smooth peaks and dips, are left out.", "A reflectance is a flat surface's at normal incidence, and the colour is that of its mirror reflection in daylight. They and ε are means over polarisations. The film is free-standing and has that mean ε, and the sunlight is AM1.5G. The sphere is far smaller than the wavelength, and a value for a range is a mean over photon energy.", "r²SCAN misplaces the f levels of La, so the transitions from or to them are unreliable.", "The lowest plasmon is taken as the first energy at which ε₁ rises through zero with an ε₂ under 2, or under 5 if that zero is sharp. The strongest peak of energy loss can lie far higher."], "values": {"unscreened_plasma_energy_of_free_electrons_eV": 3.3, "least_unscreened_plasma_energy_over_polarisations_eV": 3.07, "polarisation_of_plasmon_and_onset": "along c", "lowest_plasmon_eV": 1.45, "interband_onset_eV": 1.71, "width_of_clear_window_above_plasmon_eV": 0.27, "reflectance_percent": {"450 nm": 11, "550 nm": 8, "633 nm": 6, "650 nm": 6}, "permittivity_at_633_nm": {"ε1": 2.2, "ε2": 1.0}, "interband_ε2": {"0.5 eV": 0.07, "0.75 eV": 0.15, "1 eV": 1.4, "1.25 eV": 0.74, "1.5 eV": 0.39, "2 eV": 0.82, "3 eV": 0.26, "5 eV": 4.2}, "colour_CIELAB": {"L*": 33, "a*": 0, "b*": -11, "C*": 11}, "sunlight_absorbed_by_an_opaque_piece_percent": 70, "daylight_through_a_10_nm_film_percent": 92, "width_of_hyperbolic_range_eV": 0.0, "absorption_of_a_small_sphere_in_water_um2_per_um3": {"400 to 700 nm": 3.4, "700 to 1350 nm": 25}, "mean_interband_ε2_from_800_to_2500_nm": 0.59}, "structure": {"cell": {"a": 8.144, "b": 11.491, "c": 4.053}, "sites": [["Ca", "2a", 0, 0, 0], ["Ca", "4f", 0.25, 0.25, 0.5], ["La", "2b", 0.5, 0, 0], ["S", "4h", 0.2427, 0, 0.5], ["S", "4i", 0, 0.2473, 0]], "relaxed_in": "r²SCAN", "starting_structure": "a calculated one from the Alexandria database"}, "ground_state": {"method": "r²SCAN", "program": "dft", "energy_above_hull_meV_per_atom": 48, "magnetic_order": "none"}, "notes_on_the_results": {"notes": ["The free electrons' plasma energy is 3.30 eV (3.3 along a, 3.1 along b and 3.5 along c). The plasmon is given for light polarised along c, where the crystal conducts best. With the transitions between bands, the lowest plasmon lies at 1.45 eV, where that polarisation's ε₁ rises through zero and ε₂, with the free electrons' part, is 0.54. By axis, the lowest plasmons are: 1.49 eV along a, 1.43 eV along b and 1.45 eV along c.", "Up to 8 eV, the mean ε₂ of the transitions between bands has local peaks of 1.4 at 1.0 eV, 0.97 at 1.9 eV, 6.6 at 5.6 eV and 7.6 at 7.0 eV. For light polarised along c, the ε₂ of the transitions between bands first reaches 1 at 1.71 eV. It stays under 1 from the plasmon up to 1.71 eV, which is a clear window of 0.27 eV.", "At 633 nm, depending on the polarisation, it reflects 4% along a, 5% along b and 10% along c, a contrast of 5 points by the unrounded values.", "Between 0.5 and 5 eV, a small sphere of it in water absorbs with its most prominent peak at 1.16 eV, where its cross-section for each volume is 85 μm² per μm³ and ε is −3.5 + 0.89i for the polarisation that absorbs most. The sphere's plasmon needs ε₁ near −3.5 and a small ε₂.", "From 7.87 eV to 8 eV, the highest that is looked at, ε₁ is negative for one polarisation and positive for another, and that is the widest of several such stretches. But to count as hyperbolic it has to be larger in size than ε₂ in both, and no such range is 0.05 eV wide. Within that stretch it comes nearest at 7.99 eV, where ε is −0.19 + 6.2i along a, 0.10 + 6.9i along b and 0.35 + 6.0i along c."]}, "run_times": {"this_property": ["r²SCAN single point with independent-particle optics (8 atoms, 324 k-points, 115 bands, k·p interpolation between the k-points): 1.8 min on 4 vCPUs (AMD EPYC)."]}}